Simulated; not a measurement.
{"formula": "Ba2ScWO6", "space_group": "C2/m", "property": "magnetic ordering temperature, exchange couplings and magnons", "method": {"name": "r²SCAN+U (U = 3 eV on W) fit to collinear orders' energies, with a classical Monte Carlo", "program": "The DFT code and UppASD 6.0.2", "known_error": "On oxides and fluorides with a U it was mostly too low, and came within a quarter of the measured ordering temperature for 7 of 9 in our first test but only 1 of 11 in a second, where it gave 0.1 to 2 times the measured one, and it was far too high for a ferromagnetic iodide."}, "notes": ["These values belong to the calculated collinear order, which may well not be the real one, and another order would have others.", "The couplings are from the energies of collinear orders, with the relaxed crystal held. 13 runs were made, in cells of up to 80 atoms. The k-meshes have 8 to 16 points.", "The model leaves out anisotropy, which can hold a collinear order against a small gain.", "The Curie–Weiss temperature is much rougher than an ordering temperature, and can have the wrong sign where couplings compete.", "A coupling's neighbours are the number of such pairs that an atom of its first site has, on average.", "With the same couplings, quantum spins S would have mean-field and Curie–Weiss temperatures (S + 1)/S times as large as these classical ones.", "With a U the couplings and magnons may still be too strong. Classical spins order too low, which can hide that in the temperature.", "An element's sites are numbered as they come in the structure.", "The values leave out spin–orbit coupling.", "The remaining notes are on the crystal's structure and ground state.", "The gap in r²SCAN+U may be too narrow, but a U on Mo or W can also open a gap in a crystal that is really a metal.", "The magnetic orders were compared without spin–orbit coupling, which is strong on W, and can change which is lowest.", "r²SCAN+U can choose the wrong magnetic order, or give one to a crystal that really has none.", "A U can give moments to a compound with one d electron that really has none, as it does the metal SrVO₃, and VO₂, whose ions really pair.", "With a U, an order of the d orbitals can distort a crystal far more than it really does."], "caution": "Some of these results are doubtful; see the notes after them.", "values": {"neel_temperature_K": null, "mean_field_temperature_K": null, "curie_weiss_temperature_K": -64, "model_keeps_the_order": false, "magnon_bandwidth_meV": null, "mean_spins_with_what_they_induce_μB": {"W1": 1.0, "W2": 1.0}, "chief_couplings": [{"pair": "W1–W2", "distance_Å": 5.85, "neighbours": 2, "spins": "parallel", "J_meV": 0.15}, {"pair": "W1–W2", "distance_Å": 5.92, "neighbours": 4, "spins": "opposed", "J_meV": -1.5}, {"pair": "W1–W1", "distance_Å": 5.89, "neighbours": 4, "spins": "opposed", "J_meV": 0.04}, {"pair": "W1–W1", "distance_Å": 5.93, "neighbours": 2, "spins": "parallel", "J_meV": -9.9}, {"pair": "W2–W2", "distance_Å": 5.89, "neighbours": 4, "spins": "opposed", "J_meV": -0.7}, {"pair": "W2–W2", "distance_Å": 5.93, "neighbours": 2, "spins": "parallel", "J_meV": 0.1}]}, "structure": {"cell": {"a": 10.175, "b": 5.934, "c": 10.236, "beta": 110.06}, "sites": [["Ba", "4i", 0.1291, 0, 0.392], ["Ba", "4i", 0.2841, 0, 0.8444], ["Sc", "4i", 0.4051, 0, 0.2174], ["W", "2a", 0, 0, 0], ["W", "2d", 0, 0.5, 0.5], ["O", "4i", 0.1873, 0, 0.1293], ["O", "4i", 0.389, 0, 0.6271], ["O", "8j", 0.0549, 0.2417, 0.8898], ["O", "8j", 0.1197, 0.2682, 0.6202]], "relaxed_in": "r²SCAN+U (U = 3 eV on W)", "starting_structure": "a calculated one from the Alexandria database"}, "ground_state": {"method": "r²SCAN+U", "program": "dft", "energy_above_hull_meV_per_atom": 83, "magnetic_order": "antiferromagnetic"}, "notes_on_the_results": {"notes": ["They are fitted to E = −Σ J e·e over pairs of unit vectors, so a positive J favours parallel spins. There are 7 couplings, out to 8.3 Å, which take in those of longer bonds. Of the couplings, 1 is too small to tell from none, and taken as none. The fit misses the energies by 0.04 meV per spin, where those energies span 14 meV per spin. One of the orders lies 6.9 meV per spin below the calculated order.", "All of one atom's couplings add up to: W1 −13.7, W2 +9.09 meV. In such a sum each counts as positive where it favours this order. In the model, parallel spins lie 7.2 meV per spin above this order, with the structure held.", "Cooled in UppASD, the model ends in a spiral or canted state, 7.1 meV per spin below this order. In that state the W1–W2 pairs at 5.92 Å that are opposed in this order have a mean cosine of −0.16, and the W1–W1 pairs at 5.93 Å that are parallel in this order have a mean cosine of −0.95.", "In a classical Monte Carlo (UppASD) the cooled state orders at 8.5 K, against 76 K in mean field. Since that state isn't the collinear order that was calculated, neither of its temperatures is given as a value. Many other orders have almost the same energy, and the order in which the simulated sample began may only be frozen in, so the Monte Carlo's figure is an upper bound.", "The remaining notes are on the crystal's structure and ground state.", "The crystal's relaxation began in space group R-3m with 20 atoms in the primitive cell, and didn't keep that symmetry.", "Another structure of this formula, one from Alexandria in space group R-3m, lies 69 meV per atom below the crystal.", "The lowest calculated mixture of competing phases rests on the fitted energy of W, with which that metal's compounds are usually off by 0.1 eV for each of its atoms, and seldom by over 0.3. Alloys and other metal-rich compounds of W are left out in r²SCAN+U, and one of them might lower the mixture."]}, "run_times": {"this_property": ["r²SCAN+U single point, 13 runs (spin-polarised): from 19 s to 2.2 min (both of those: 80 atoms, 8 k-points) on 16 vCPUs, summing to 11 min.", "UppASD, classical Heisenberg Monte Carlo temperature scan with the model's ground state (4 spins and 24 couplings per cell, supercells of some thousands of spins): 31 s on 16 vCPUs (AMD EPYC).", "Together these used 3.1 vCPU-hours."]}}